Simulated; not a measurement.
{"property": "capture of carriers at a defect's level", "host": "4H-SiC", "formula": "SiC", "space_group": "P6_3mc", "defect": "an interstitial B", "symbol": "B_i", "level": "(0/-1)", "series": ["Capture at the levels of B_i in 4H-SiC", "Capture at the (0/-1) level of B_i in 4H-SiC, alone and with a neighbouring defect", "Capture at the (0/-1) level of interstitials in 4H-SiC", "Capture at the (0/-1) level of interstitial B, in several hosts"], "method": "Every value is calculated by DFT, and not measured, in our plane-wave PAW DFT code. Each is under its method's name: the screened hybrid HSE06; DD-r²SCAN, which is r²SCAN with a share of 1/ε∞ = 0.151 of unscreened exact exchange; the middle-range hybrid HISS; or plain r²SCAN, whose gap is too narrow. The cell has 160 sites, on r²SCAN's lattice, with a shifted 2×2×2 k-mesh and smooth cutoffs centred on 390 eV (HSE06, DD-r²SCAN, HISS and r²SCAN). Each charge's start came from a search of many sites, shapes and spins in r²SCAN and HSE06. HSE06 relaxed those starts. To find two states that a downhill path joins, one charge's structure is then given the other charge and relaxed. Each method relaxed both states at those spins, and followed each along the line through the minima, with closed shells kept unpolarised. Lower electronic states were searched for at both minima's structures, and not at the other points. The points take a looser SCF tolerance than the default, which moved a test's energy by under 0.2 meV. Where the carrier leaves its orbital on the defect, the difference of the two curves is extended as a straight line. Levels have Kumagai and Oba's correction (Phys. Rev. B 89, 195205), and count from that method's own band edges. The ions beyond the cell are added, as a second vibration that a point charge displaces, to the relaxation energies, Huang–Rhys factors, light, barriers and cross-sections. Cross-sections follow Alkauskas, Yan and Van de Walle (Phys. Rev. B 90, 075202), on each method's anharmonic curves. All take HSE06's electron–phonon coupling with the bands within 26 meV of the edge, uncorrected for the cell's charge, and a point charge's Sommerfeld factor at HSE06's harmonic mean mass. That analysis is by our own code. There is no spin–orbit coupling, dispersion term, vibrational entropy or narrowing of the gap by vibrations.", "lab_check": {"result": "This kind missed most of the marks that were set before it was compared with measurements. Only its levels passed. The figures are HSE06's, mostly for Si, Ge and GaN, and no gate oxide or silicon nitride was checked.", "levels": "Passed in HSE06 and DD-r²SCAN, and missed in the other two. 55 of 57 were found, and missed by 0.13 eV on average (10% of the gap), and by up to 0.67. DD-r²SCAN's missed by 0.13, HISS's by 0.18 and r²SCAN's by 0.28. Differences within a host missed by 0.14 eV, which is 90% of their mean size, though those over 0.2 eV had the right sign in 93% of pairs. The only three in oxides (Ga₂O₃ and ZnO) were all about 0.4 eV too shallow (34 to 71% of their depth). HSE06's gaps of GaN and AlN are 8% too narrow, and the other hybrids' 5 to 16% too wide. Oxides' gaps may be further off.", "relaxation_energies": "Missed. 20 were too large by 0.17 eV on average (53% of the measured mean), as an offset and not a factor, and the other hybrids' were larger still. In GaN about 0.07 eV of that comes from how the measured ones are defined. Changes within a host were good to 28%, and those over 0.1 eV had the right sign in 96% of pairs. Ten phonon energies were 37% too low, largely as they leave out the ions beyond the cell.", "light": "Missed. All 16 energies were too low, by 0.45 eV on average (17%; DD-r²SCAN's missed by 12% and HISS's by 11%) and by up to 1.3 in ZnO, though changes over 0.2 eV within a host all had the right sign. Ten widths in GaN were within 11% on average, but their order was unreliable.", "cross_sections": "Missed badly. 30 of 44 got a value. The 16 that release under three times their relaxation energy were off by a median factor of 10, and by up to 10⁵. The other 14 were off by a median factor of about 6,000, and by up to 10¹⁰ or more, nearly all too low, as were all 7 at attractive centres.", "barriers": "Missed. The cross-sections' own had a value for only 11, which missed by 0.02 eV on average, or as much as their size. Of the 16 classical barriers on the curves, 8 were under 0.1 eV, and the rest were 0.12 to 2.3 eV. So a high barrier or a small cross-section here doesn't show that the real capture is slow."}, "known_error": "A random sample, of 69 levels of 25 defects, was repeated in HSE06 in a cell about twice as large, at one k-point. In gaps over 2 eV the levels moved by 0.3% of the gap on average, the relaxation energies by 1.5% of their mean and the barriers by 5% of theirs. In narrower gaps those were 1.3%, 7% and 27%, the last mostly in a few cases. Cross-sections typically moved under twofold, but at worst by over 10⁵ (in Ge). By the later, fuller set of those repeats, about one in nine distances between the minima, and one in seven Huang–Rhys factors, moved by 10% or more. Searching 26 crossings in all coordinates changed their barriers by about 20% of their mean, and lowered 5 by over 0.1 eV. In a small cell, VASP's HSE06 repeated 172 sums of the two relaxation energies to 0.3% of their mean in the wider gaps, and to 0.5% in the narrower. In one more it ended in another electronic state, and was 55% higher. A barrier that rests on an extended curve is rough. Searching 47 defects again, with three times the random moves, found a state that was over 0.1 eV lower at 5 of their 154 stable charges (3%), all in oxides.", "definitions": "Q is the mass-weighted distance along the straight line from the higher charge's minimum (x = 0) to the lower's (x = 1). A charge's relaxation energy is its energy at the other's structure above its own minimum. Its phonon energy is from the cell's curvature along Q about that minimum, and its Huang–Rhys factor counts the phonons in its relaxation. A barrier on the curves is the least classical energy at which the two states meet, with the carrier at its band's edge. Tunnelling or a crossing off the line can make a real activation energy far lower, and a repulsive centre's field adds to it. Marcus's is (released − λ)²/4λ, for the mean relaxation energy λ, where the two are within twofold. A capture is inverted if it releases more than the final charge's relaxation energy. Light's energies are vertical ones, between the level and that band's edge. They're given where they lie in the gap and both charges keep the carrier on the defect, and don't show that it glows. A width is at half height, for a Gaussian. It takes one vibration along the line for all those in the cell, and so is narrower than they would give wherever soft and stiff ones both take part. A cross-section is for direct capture by many phonons alone, into one final structure, and is the coefficient over √(3kT/m), with the density-of-states mass. It leaves out capture through excited or hydrogen-like states, other vibrations, Auger capture and light, so a real one can be far larger. The carrier is taken to be in its band, though many oxides trap holes by themselves. A host's atom between the sites, with an empty site beside it, has sometimes just swung aside by about 1 Å, with its bonds whole. A small v is a vacancy.", "band_gap_eV": {"HSE06": 3.14, "DD-r²SCAN": 3.5, "HISS": 3.68, "r²SCAN": 2.61}, "level_above_valence_band_eV": {"HSE06": 2.26, "DD-r²SCAN": 2.47, "HISS": 2.65, "r²SCAN": 1.91}, "distance_between_the_minima_u½Å": {"HSE06": 2.04, "DD-r²SCAN": 2.1, "HISS": 2.23, "r²SCAN": 2.01}, "longest_move_of_an_atom_Å": {"HSE06": 0.34, "DD-r²SCAN": 0.35, "HISS": 0.37, "r²SCAN": 0.34}, "part_of_each_relaxation_energy_from_ions_beyond_the_cell_eV": 0.09, "states": [{"charge": 0, "net_spin_μB": 1, "structure_in_HSE06": "One B lies 0.59 Å from a 4-fold site of C, with 1 C at 1.39 Å and 2 Si at 1.87 to 1.90 Å. Of the host's other atoms, these have drawn apart: Si–C from 1.89 to 2.57 Å and Si–C from 1.89 to 2.88 Å.", "relaxation_energy_eV": {"HSE06": 0.71, "DD-r²SCAN": 0.75, "HISS": 0.87, "r²SCAN": 0.66}, "phonon_energy_meV": {"HSE06": 35, "DD-r²SCAN": 35, "HISS": 38, "r²SCAN": 34}, "Huang_Rhys_factor": {"HSE06": 18.0, "DD-r²SCAN": 20.0, "HISS": 22.0, "r²SCAN": 18.0}}, {"charge": -1, "net_spin_μB": 0, "structure_in_HSE06": "One C lies between the sites, with 1 B at 1.45 Å and 3 Si at 1.78 to 1.93 Å. One B lies 0.44 Å from a 4-fold site of C, with 1 C at 1.45 Å and 2 Si at 1.88 to 1.89 Å. Those two atoms are 1.45 Å apart.", "relaxation_energy_eV": {"HSE06": 0.93, "DD-r²SCAN": 1.0, "HISS": 1.12, "r²SCAN": 0.85}, "phonon_energy_meV": {"HSE06": 65, "DD-r²SCAN": 66, "HISS": 69, "r²SCAN": 64}, "Huang_Rhys_factor": {"HSE06": 14.0, "DD-r²SCAN": 14.0, "HISS": 16.0, "r²SCAN": 13.0}}], "electron_capture": {"reaction": "B_i(0) + e⁻ → B_i(-1)", "centre": "neutral", "energy_released_eV": {"HSE06": 0.88, "DD-r²SCAN": 1.04, "HISS": 1.03, "r²SCAN": 0.69}, "barrier_on_the_curves_eV": {"HSE06": 0.0, "DD-r²SCAN": 0.0, "HISS": 0.0, "r²SCAN": 0.01}, "Marcus's_barrier_eV": {"HSE06": 0.0, "DD-r²SCAN": 0.01, "HISS": 0.0, "r²SCAN": 0.0}, "absorbed_light_that_frees_the_carrier_eV": {"HSE06": 1.59, "DD-r²SCAN": 1.79, "HISS": 1.9, "r²SCAN": 1.35}, "direct_multiphonon_cross_section_at_300_K_cm²": {"HSE06": 9.8e-15, "DD-r²SCAN": 1.1e-14, "HISS": 1e-14, "r²SCAN": 6.8e-15}, "its_range_among_the_hybrids_in_decades": 0.1, "in_HSE06": {"coupling_eV_per_u½Å": 0.039, "coupling_taken_at": "B_i(-1)", "Sommerfeld_factor_at_300_K": 1.0, "coefficient_at_300_K_cm³_per_s": 1.9e-07, "cross_section_cm²": {"150 K": 1.6e-14, "450 K": 6.9e-15}, "its_activation_energy_near_300_K_eV": -0.02}}, "hole_capture": {"reaction": "B_i(-1) + h⁺ → B_i(0)", "centre": "attractive", "energy_released_eV": {"HSE06": 2.26, "DD-r²SCAN": 2.47, "HISS": 2.65, "r²SCAN": 1.91}, "barrier_on_the_curves_eV": {"HSE06": "not found, as too few points count", "DD-r²SCAN": "not found, as too few points count", "HISS": "not found, as too few points count"}, "Marcus's_barrier_eV": {"HSE06": 0.63, "DD-r²SCAN": 0.72, "HISS": 0.68, "r²SCAN": 0.44}, "emitted_light_eV": {"HSE06": 1.55, "DD-r²SCAN": 1.71, "HISS": 1.78, "r²SCAN": 1.25}, "its_width_at_0_K_eV": {"HSE06": 0.39, "DD-r²SCAN": 0.4, "HISS": 0.41, "r²SCAN": 0.38}, "absorbed_light_that_frees_the_carrier_eV": {"DD-r²SCAN": 3.46}, "doubts_on_the_cross_section": "An attractive centre often captures much faster through its hydrogen-like states.", "direct_multiphonon_cross_section_at_300_K_cm²": {"r²SCAN": 8.8e-20}, "in_HSE06": {"coupling_eV_per_u½Å": 0.045, "coupling_taken_at": "B_i(0)", "Sommerfeld_factor_at_300_K": 13.0}}, "agreement_between_methods": {"the_level_lies": {"in the gap's upper half": "HSE06, DD-r²SCAN, HISS and r²SCAN"}, "the_electron's_capture_is": {"not inverted": "HSE06, HISS and r²SCAN", "inverted": "DD-r²SCAN"}, "the_hole's_capture_is": {"inverted": "HSE06, DD-r²SCAN, HISS and r²SCAN"}, "range_of_λ_among_the_hybrids_as_percent_of_its_mean": 20}, "atoms_in_HSE06": {"orbital_that_takes_the_carrier": "By Löwdin's projections at x = 0.5 and one k-point, which can make like atoms differ, it has 38% on C1 (mostly p), 8% on B1 (mostly p), 7% on Si2 (mostly p) and 6% on Si1 (mostly p), and 5% on the half of the atoms that is furthest from the defect.", "bonds_and_near_distances_that_change_most_Å_from_0_to_-1": ["Si5–C1 2.492 → 1.927", "C3–Si5 1.939 → 2.127", "Si3–B1 2.521 → 2.402", "Si4–B1 2.548 → 2.435", "C1–B1 1.393 → 1.448", "Si6–C2 1.842 → 1.810"], "columns": "atom | place at x = 0, in Å from the defect's middle | move to x = 1, in Å | moments at x = 0 and 1, in μB | Bader charges likewise", "nearest_atoms": ["B1 | 0.00 0.00 0.00 | 0.07 -0.04 0.14 | 0.09 0.00 | -0.42 -0.60", "C1 | 0.85 -0.47 1.00 | -0.05 0.03 0.33 | 0.35 0.00 | -2.46 -2.86", "Si1 | 0.35 -0.19 -1.82 | 0.04 -0.02 0.12 | 0.06 0.00 | 2.79 2.76", "Si2 | -1.38 0.80 1.03 | -0.01 0.00 -0.03 | 0.08 0.00 | 2.76 2.75", "Si3 | 0.48 -2.19 1.15 | 0.02 0.01 0.00 | 0.04 0.00 | 2.90 2.87", "Si4 | 2.17 0.70 1.15 | 0.01 -0.02 0.00 | 0.04 0.00 | 2.90 2.87", "Si5 | 0.43 -0.24 3.44 | 0.02 -0.01 -0.23 | 0.04 0.00 | 2.81 2.82", "C2 | 2.03 0.72 3.01 | 0.07 0.05 0.02 | 0.02 0.00 | -2.85 -2.83", "Si6 | 1.96 2.47 3.57 | 0.01 0.01 0.01 | 0.01 0.00 | 2.88 2.89", "C3 | 0.40 -0.23 5.38 | 0.00 0.00 -0.04 | 0.00 0.00 | -2.83 -2.77"]}, "curves_in_HSE06": {"columns": "x | Q in u½Å | the cell's energy in eV above its own minimum, of B_i(0) | of B_i(-1). Brackets mark a point that the curve leaves out, as one charge's electrons are changing their state there or before it, and a dash one that wasn't obtained.", "points": ["-1.70 | -3.46 | 2.636 | (4.100)", "-1.31 | -2.68 | 1.435 | (2.895)", "-0.92 | -1.87 | 0.639 | (2.057)", "-0.49 | -1.00 | 0.165 | 1.414", "0.00 | 0.00 | 0.000 | 0.846", "0.25 | 0.51 | 0.037 | 0.576", "0.50 | 1.02 | 0.144 | 0.316", "0.75 | 1.53 | 0.327 | 0.099", "1.00 | 2.04 | 0.620 | 0.000", "1.32 | 2.68 | 1.304 | 0.276", "1.45 | 2.95 | 1.796 | 0.636", "1.62 | 3.30 | 2.760 | 1.457", "1.77 | 3.61 | (4.084) | 2.671"]}, "host_crystal": {"primitive_cell_Å": ["3.0779 0.0000 0.0000", "-1.5390 2.6655 0.0000", "0.0000 0.0000 10.0772"], "supercell_matrix": [[0, 4, 0], [2, -1, -1], [-5, -2, 0]], "nearest_image_Å": 12.3, "means_over_directions_in_r²SCAN": {"optical_permittivity": 6.64, "static_permittivity": 10.0, "mean_longitudinal_optical_phonon_meV": 121}, "masses_of_one_band_and_valley_in_HSE06": {"electron": {"density_of_states": 0.35, "harmonic_mean": 0.34}, "hole": {"density_of_states": 1.6, "harmonic_mean": 0.68}}}, "notes_on_the_results": {"notes_with_values_in_HSE06_unless_they_name_another_method": ["B_i(0) is never the lowest charge (a negative U), by at least 0.37 eV: +1 and -1 are equal at 2.63 eV from the valence band's edge."]}, "run_times": ["HSE06 relaxation and search for lower electronic states in our DFT code, 3 runs (161 atoms): 21 to 27 s each on one H100.", "HSE06 in our DFT code: both charges' relaxations, the points of both curves, and the searches for lower electronic states (161 atoms): 159 s on one H100.", "HSE06 relaxation of the perfect supercell, and band edges in the primitive cell, in our DFT code (160 atoms): 12 s on one H200.", "HSE06 electron–phonon couplings with the band edges in our DFT code (161 atoms): 103 s on one H100.", "DD-r²SCAN in our DFT code: both charges' relaxations, the points of both curves, and the searches for lower electronic states (161 atoms): 189 s on one H100.", "DD-r²SCAN relaxation of the perfect supercell, and band edges in the primitive cell, in our DFT code (160 atoms): 15 s on one H100.", "HISS in our DFT code: both charges' relaxations, the points of both curves, and the searches for lower electronic states (161 atoms): 200 s on one H100.", "HISS relaxation of the perfect supercell, and band edges in the primitive cell, in our DFT code (160 atoms): 33 s on one H200.", "r²SCAN in our DFT code: both charges' relaxations, the points of both curves, and the searches for lower electronic states (161 atoms): 1,394 s on 32 vCPUs (AMD EPYC 9755).", "r²SCAN relaxation of the perfect supercell, and band edges in the primitive cell, in our DFT code (160 atoms): 17 s on 32 vCPUs (AMD EPYC)."]}